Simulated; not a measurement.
{"formula": "NbO2", "space_group": "I4_1/amd", "property": "orbital make-up of the electronic states", "method": {"name": "r²SCAN, with Löwdin's projections of the states", "program": "our DFT code", "known_error": "In our tests on 61 crystals, our DFT code and VASP agreed within 0.05 eV on a centre and 1 point on a share nine times in ten, but another choice of orbitals often changes a share by 10 to 60% of itself, and typically moves a centre by 0.1 eV, or by 0.3 for an early metal's d and 0.7 for a metal's p."}, "notes": ["Our DFT code projects the states on free atoms' orbitals, made orthogonal by Löwdin's method, and our own script averages over energy, so counts and shares are approximate.", "A shell's centre is the mean energy of the middle 80% of its filled states, over all its element's atoms, and its marks are the means around their 10% and 90% points. Its count includes its share of the bonds, so a formally empty shell has one too.", "What a shell has below the lowest energy that is counted, as in the 2s bands of N, O and F, is left out, so its count can be short.", "Energies are from the Fermi level, and states are counted down to −12 eV. A shell may have gaps between its marks, so its centre is a mean and needn't be a level. Weight in a distant band can pull a mark far out, and the centre too.", "Densities of states are of both spins, and are converged to about 5%, except beside narrow peaks and in dips. Those at the Fermi level are averaged over about 0.1 eV, so beside a steep edge they take in its tail.", "The rest of the states lies in shells that aren't named, such as most elements' outer s, or in no orbital, as between the atoms. Most metals' empty p shells aren't projected on, so their neighbours' counts and shares take in part of that weight."], "values": {"filled_shells": {"Nb 4d": {"electrons_per_atom": 2.9, "centre_eV": -5.08, "lower_mark_eV": -7.8, "upper_mark_eV": -0.4}, "O 2p": {"electrons_per_atom": 4.8, "centre_eV": -5.52, "lower_mark_eV": -7.6, "upper_mark_eV": -3.7}}, "states_at_the_fermi_level_per_eV_per_atom": 0.24, "mean_states_per_eV_per_atom_in_ranges_from_the_fermi_level": {"−1.5 to 0 eV": 0.22, "−0.3 to 0 eV": 0.25, "0 to 0.3 eV": 0.24, "0 to 1.5 eV": 0.29}, "shares_at_the_fermi_level_percent": {"Nb 4d": 77, "O 2p": 20, "the rest": 3}, "states_at_the_fermi_level_per_eV_per_atom_of_its_element": {"Nb 4d": 0.55, "O 2p": 0.073}}, "structure": {"origin_choice": 2, "cell": {"a": 4.015, "c": 8.799}, "sites": [["Nb", "4a", 0, 0.75, 0.125], ["O", "8e", 0, 0.25, 0.1191]], "relaxed_in": "r²SCAN", "starting_structure": "a calculated one from the Alexandria database"}, "ground_state": {"method": "r²SCAN", "program": "our DFT code", "energy_above_hull_meV_per_atom": 72, "magnetic_order": "none"}, "notes_on_the_results": {"notes": ["Within 1.5 eV of the Fermi level the density of states, per eV and atom and averaged over about 0.1 eV, is highest (0.50) at the upper end of that range. Unaveraged, it is under 0.002, as in a gap or a very light band, from about −3.03 to −1.33 eV.", "The remaining notes are on the crystal's structure and ground state.", "The crystal lies 72 meV per atom above another structure of this formula, one from the Materials Project in space group I4_1/a."]}, "run_times": {"this_property": ["Our DFT code, r²SCAN single point with density of states (6 atoms, 10×10×10 k-mesh, 18×18×18 k-mesh for the density of states): 8 s on 16 vCPUs (AMD EPYC)."]}}